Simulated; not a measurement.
{"formula": "La2CrN3", "space_group": "Immm", "property": "magnetocrystalline anisotropy and orbital moments", "method": {"name": "r²SCAN with spin–orbit coupling, in the projected form, by second variation, summed by tetrahedra", "program": "dft", "known_error": "On 20 ferromagnetic metals in our tests, given their measured structures and orders, it had the measured easy direction for 16 and the anisotropy constant within a factor of two for 10, but another order can reverse its sign. r²SCAN has no unique form for spins that can tilt. On 60 random magnets with small cells, in the DFT code but with smearing, older PAW data and coarser k-meshes, the spin–orbit part in its multicollinear form, which we trust less, differed from the projected form's by a median of 21%, and had the other sign for 6. In the projected form, second variation came within 10% of self-consistent runs for 56 of the 58 of those that had both."}, "notes": ["These values belong to the calculated collinear order, which may well not be the real one, and another order would have others.", "In the calculated order, spins are opposed in all of the Cr–Cr pairs at 3.66 Å and in none at 3.81 Å. The real crystal's pattern can be another.", "The anisotropy is for 0 K, and includes the dipolar energy. We haven't tested the orbital moments against measurements.", "An element's sites are numbered as they come in the structure.", "The remaining notes are on the crystal's structure and ground state.", "r²SCAN can give a metal moments that are too large, or that the real one lacks, and can choose the wrong order."], "caution": "The crystal's structure or ground state is in some doubt; see the notes after the results.", "structure": {"cell": {"a": 3.661, "b": 3.81, "c": 13.162}, "sites": [["La", "4i", 0, 0, 0.349], ["Cr", "2a", 0, 0, 0], ["N", "2d", 0.5, 0, 0.5], ["N", "4i", 0, 0, 0.16]], "relaxed_in": "r²SCAN", "starting_structure": "a guess, made by putting other elements into another crystal's structure, and relaxing or resizing it with learned potentials"}, "values": {"anisotropy_constant_MJ_per_m3": 0.22, "anisotropy_energy_meV_per_magnetic_atom": 0.13, "easy_axis": "[1 0 −0.01]", "hard_axis": "b", "direction_is_clear_of_the_k_point_error": true, "orbital_moments_μB": {"spins along [1 0 −0.01]": {"Cr": -0.015}, "spins along [0.11 0 1]": {"Cr": -0.018}}}, "ground_state": {"method": "r²SCAN", "program": "dft", "energy_above_hull_meV_per_atom": 43, "magnetic_order": "antiferromagnetic"}, "notes_on_the_results": {"notes": ["Spin–orbit coupling is added to the collinear state by second variation. In r²SCAN the spin moments within atomic spheres are Cr ±2.12, N1 ±0.29, N2 ±0.03 μB.", "The easiest direction is [1 0 −0.01]. Spins along [0.11 0 1] cost 0.127 meV per magnetic atom more, and along b, the hardest, 0.331. The barrier between the first two is K = 0.222 MJ/m³, to within about 0.005 from the k-points and how they are summed. The order has less symmetry than the crystal, and this is for the domain whose spins are reversed by the shortest step along [1 1 −1] and kept by that along [111].", "In meV per magnetic atom, the energy along [0.11 0 1] less that along [1 0 −0.01] is made of +0.153 from spin–orbit coupling in second variation with smearing, +0.000 from removing the smearing and −0.025 from the dipolar fields between the atoms (without a sample's shape). Half the change in each element's spin–orbit energy is La +0.002, Cr +0.148, N +0.001. That splits what two elements cause together equally between them, and would add up to the first part if second order were exact.", "Orbital moments are means over a site's atoms, projected on orthogonalised (Löwdin) atomic orbitals, in second variation, and positive where parallel to the atom's spin.", "The dipolar part is summed over the spin density of the run without spin–orbit coupling. It leaves out each atom's field on itself, taking an atom to be all the points that lie nearest to it. With touching spheres as the atoms, it would be +0.005 meV per magnetic atom, in place of −0.025.", "In its projected form, r²SCAN sees the spin density only along the direction that is being tested, so a tilt of the spins away from that direction has no exchange field.", "The finest k-mesh has 1,800 points. The directions' energies are summed on it by tetrahedra, which have no smearing but converge more slowly with the k-mesh. The density, the spin and orbital moments and the elements' shares have a Gaussian smearing of 0.1 eV. The PAW data and the cutoff, of 561 eV, are the defaults of the DFT code.", "The remaining notes are on the crystal's structure and ground state.", "Another structure of this formula, one from Alexandria in space group Cmce, lies 23 meV per atom below the crystal."]}, "run_times": {"this_property": ["r²SCAN single point (12 atoms, 225 k-points, spin-polarised): 29 s on 4 vCPUs (Intel Xeon).", "NumPy and SciPy, dipolar sum over the spin density: 5 s on 4 vCPUs (Intel Xeon).", "r²SCAN single point with force-theorem magnetic anisotropy, continued from the converged state (12 atoms, 225 k-points, 1,800-point k-mesh for the non-self-consistent bands, spin-polarised): 9.3 min on 4 vCPUs (Intel Xeon).", "Together these used 40 vCPU-minutes."]}}